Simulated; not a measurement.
{"formula": "Cs2AgCl5", "space_group": "I4mm", "property": "Bader charges", "method": {"name": "r²SCAN+rVV10, with Bader's analysis of the density", "program": "our DFT code", "known_error": "In our tests on over 100 crystals, our DFT code's and VASP's mean charges of an element differed by 0.01 e in the median, and by about 0.3 e at most, in perchlorates, where our DFT code's match a calculation with all the electrons."}, "notes": ["Sites are numbered by element in the order of the structure's list, and are given only where an element's atoms differ by 0.05 e or more.", "A Bader charge is not an oxidation state: in a salt it's usually smaller, and in an alloy it also counts how the atoms share the space.", "Our own script averages the atoms' charges, and gives any maximum of the density on a bond between two like atoms of a non-metal or metalloid to those atoms."], "caution": "The crystal's structure or ground state is in some doubt; see the notes after the results.", "values": {"mean_charges_e": {"Cs": 0.87, "Ag": 0.87, "Cl": -0.52}, "charges_of_unlike_sites_e": {"Cl1": -0.63, "Cl2": -0.5}, "mean_basin_volumes_Å3": {"Cs": 36.4, "Ag": 17.4, "Cl": 30.5}}, "structure": {"cell": {"a": 7.214, "c": 9.885}, "sites": [["Cs", "4b", 0, 0.5, 0], ["Ag", "2a", 0, 0, 0.2306], ["Cl", "2a", 0, 0, 0.9488], ["Cl", "8c", 0.2297, 0.2297, 0.2536]], "relaxed_in": "r²SCAN+rVV10", "starting_structure": "a calculated one from the Alexandria database"}, "ground_state": {"method": "r²SCAN+rVV10", "program": "our DFT code", "energy_above_hull_meV_per_atom": 59, "magnetic_order": "none"}, "notes_on_the_results": {"notes": ["The basins leave out 6% of the cell, where the density is under 0.001 electrons per bohr³.", "The remaining notes are on the crystal's structure and ground state.", "At its size, the gap in r²SCAN+rVV10 is typically 20 to 40% too narrow, by our tests, and can be under half the real one."]}, "run_times": {"this_property": ["Our DFT code, r²SCAN+rVV10 single point with Bader charges (8 atoms, 144 k-points): 34 s on 4 vCPUs (Intel Xeon)."]}}